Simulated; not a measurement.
{"material": "amorphous SiO₂/largely crystalline HfO₂ with an oxide layer of 75% Mg and 25% Y", "family": "dipole layers between amorphous silica and largely crystalline hafnia", "design": {"dopant": "Mg", "codopant": "Y", "share": 25}, "added_cations_1e14_per_cm2": {"Mg": 5.44, "Y": 1.81}, "method": "Learned potentials made this structure. NEP89 quenched the two films, and PET-MAD relaxed them, and then, with every mass set to 25 u, melted the middle of the stack at 5000 K, held it at 3200 K for 4.5 ps, cooled it to 1400 K in 9 ps and then to 100 K, and relaxed it. r²SCAN at 500 eV (PAW, Γ point, dipole correction) then relaxed it for up to 12 steps, towards 0.12 eV/Å. Atoms tagged 0 stayed where the potentials put them, and those tagged 2 moved as one body. The undoped stacks' and crystalline oxides' values were calculated beforehand in the DFT code, with the same PAW files. A threshold shift is the vacuum step of a blank, which is the same stack with a layer of HfO₂, less this stack's.", "check_against_measurements": "This method missed its check: for six elements, differences between mean shifts were 0.32 V off, where 0.25 was allowed and predicting no change gives 0.44. That supports a large change's direction, and not its size. The other quantities are unchecked. Measured with Y alone, in other stacks: −0.14 V for 0.1 nm of its oxide, and −0.22 V for 0.7 nm (Zheng et al., IEEE Transactions on Electron Devices, 2022).", "limits": "There is no silicon channel, gate metal or fixed charge, and the layer was put at the interface by hand. The potentials have no explicit long-range electrostatics. PET-MAD's energies favour large dipoles more than r²SCAN's do, so it probably exaggerates differences between layers. The slab's free faces can set its gap. The melt's height is fixed by an assumed volume for each oxide, which the added thickness mostly repeats.", "note": "This is one small glass. Its step scatters from glass to glass by 0.6 to 1.2 V, depending on the layer, so only the mean of many is a prediction. A state's shares are as the DFT code divides it among the atoms, and another division would give other shares.", "zero_of_the_shifts": "The blank only adds HfO₂ to HfO₂, which should shift nothing, yet its vacuum step lies 0.26 ± 0.05 V from that of the stack with no layer, for an unknown cause. So the zero of these shifts is unsure by about that much, and those from the blank were mostly more negative than the measured ones.", "threshold_shift_of_all_cells_V": {"mean": -0.3, "standard_error": 0.068, "cells": 128, "mean_from_the_stack_with_no_layer": -0.035}, "r2SCAN": {"vacuum_step_hafnia_less_silica_eV": -1.973, "slab_gap_eV": 3.706, "highest_filled_state_shares": {"Si": 0.04, "O": 0.94, "Hf": 0.0, "Mg": 0.02, "Y": 0.0}, "lowest_empty_state_shares": {"Si": 0.0, "O": 0.39, "Hf": 0.6, "Mg": 0.0, "Y": 0.0}, "threshold_shift_V": 0.121, "largest_force_left_eV_per_angstrom": 0.223, "dopants": {"Mg": {"effective_coordination_number": 4.34, "oxygen_bond_angstrom": 2.042, "share_of_its_oxygens_on_Si": 0.46, "share_of_its_oxygens_on_Hf": 0.71}, "Y": {"effective_coordination_number": 5.57, "oxygen_bond_angstrom": 2.308, "share_of_its_oxygens_on_Si": 0.42, "share_of_its_oxygens_on_Hf": 0.67}}, "Si_O_Si_bridges": 40, "oxygens_on_one_Si": 16, "O_O_bonds": 0}, "structure_from_the_learned_potentials": {"cell_angstrom": [10.5, 10.5, 28.0], "elements": "Si Si Si O O O O O Si O O O O O O O O O Si O Si O O O Si O O O O O Si O Si O O Si Si O Si Si Si O O O Si O O O Si O O Si O Si Si O O O O O O O O Si O O O Si Si O Si Si Hf O O Hf Hf O Hf O O O O O O Hf O Hf O Hf Hf O O Hf Hf O O O O Hf O O Hf O O O O Hf Hf Hf O Hf O O O O O Hf O O O O O Hf O Hf Hf O Hf O O O Hf O Hf O O O O O Hf O O O O Mg O O O Y O Y O Mg O Mg Mg Mg Mg O O", "tags": "10100011001001011011010010101011010110001111011001101101000110010101100012212221222112122222121212221112112111221111212111212122111122222121112111111111111111111", "positions_angstrom": [[4.212, 9.88, 12.732], [5.356, 6.507, 5.758], [5.482, 1.698, 9.113], [4.18, 5.397, 5.597], [1.628, 4.806, 5.526], [1.114, 8.47, 7.692], [4.864, 2.577, 10.386], [2.534, 3.647, 11.409], [8.049, 5.33, 5.97], [6.78, 2.412, 8.423], [9.934, 2.449, 12.777], [6.089, 2.103, 5.906], [2.906, 4.525, 7.822], [2.622, 0.799, 15.225], [0.042, 10.028, 5.894], [7.628, 3.021, 11.695], [4.22, 5.11, 10.056], [6.75, 5.894, 5.165], [3.02, 5.583, 9.037], [5.853, 0.312, 9.846], [1.043, 8.726, 6.1], [5.549, 8.113, 9.597], [2.514, 9.02, 5.541], [9.442, 9.755, 8.226], [0.288, 1.746, 9.462], [4.476, 9.098, 7.445], [2.834, 9.874, 11.864], [7.927, 3.803, 6.479], [0.197, 9.84, 12.374], [8.487, 1.21, 6.675], [10.163, 3.959, 13.298], [1.383, 0.933, 10.358], [0.017, 8.71, 8.85], [0.802, 3.966, 14.397], [3.513, 2.834, 5.885], [1.173, 0.43, 15.816], [8.76, 1.872, 11.782], [0.571, 7.324, 5.44], [4.574, 1.642, 6.258], [4.758, 7.742, 8.278], [4.13, 3.898, 11.149], [9.381, 1.483, 10.297], [7.72, 9.171, 10.607], [4.905, 4.017, 12.553], [0.358, 5.767, 5.879], [0.647, 3.298, 9.617], [0.901, 8.962, 10.161], [5.62, 6.753, 7.341], [9.351, 6.058, 8.405], [0.123, 4.725, 11.886], [8.892, 5.051, 9.54], [4.083, 9.208, 5.864], [1.677, 5.642, 9.944], [1.766, 4.459, 15.589], [9.804, 0.37, 7.098], [9.645, 7.433, 9.198], [4.896, 7.964, 5.139], [0.142, 5.61, 7.5], [4.504, 1.344, 7.862], [5.398, 9.196, 11.876], [0.864, 4.292, 16.979], [0.369, 1.413, 7.802], [4.37, 0.25, 5.44], [1.207, 4.309, 10.727], [9.456, 5.36, 5.144], [2.41, 5.93, 15.163], [3.315, 7.041, 8.445], [1.348, 10.07, 11.252], [6.148, 9.339, 10.451], [8.207, 6.273, 7.291], [3.06, 4.377, 6.198], [7.349, 2.369, 6.887], [6.586, 2.392, 17.429], [9.939, 5.259, 22.805], [6.442, 8.066, 22.86], [8.203, 10.22, 18.703], [1.192, 9.217, 22.429], [9.941, 0.009, 22.806], [8.19, 3.966, 22.434], [6.371, 1.357, 15.418], [1.191, 7.747, 21.038], [1.189, 5.222, 20.847], [2.94, 5.259, 22.8], [8.427, 3.518, 17.575], [6.481, 6.671, 15.166], [2.941, 1.383, 21.33], [9.917, 6.088, 19.068], [8.193, 9.216, 22.433], [6.438, 2.816, 22.861], [6.44, 1.38, 21.336], [1.19, 3.967, 22.428], [8.188, 2.495, 21.047], [4.768, 0.86, 13.209], [2.942, 6.633, 21.33], [7.982, 5.026, 18.763], [4.699, 10.472, 20.848], [4.611, 6.498, 17.138], [2.942, 8.069, 22.856], [4.696, 5.223, 20.849], [4.691, 3.967, 22.431], [2.921, 1.161, 19.264], [9.943, 1.144, 19.216], [9.768, 7.556, 17.402], [8.191, 7.746, 21.044], [8.567, 6.989, 12.323], [8.198, 8.813, 14.055], [8.19, 5.22, 20.85], [4.749, 4.992, 18.666], [8.299, 6.729, 14.322], [1.238, 10.382, 18.817], [4.693, 7.747, 21.042], [9.938, 1.381, 21.333], [3.044, 6.422, 19.255], [1.091, 9.348, 16.227], [4.611, 1.345, 17.274], [6.352, 3.789, 19.106], [8.19, 10.47, 20.851], [8.846, 9.041, 12.187], [6.44, 5.257, 22.807], [6.365, 6.408, 19.098], [2.928, 9.26, 18.664], [3.103, 3.588, 15.777], [1.189, 10.472, 20.846], [4.57, 0.302, 15.341], [9.944, 8.068, 22.856], [6.383, 7.691, 17.275], [4.694, 9.217, 22.431], [1.188, 2.496, 21.039], [1.418, 5.337, 18.682], [4.958, 9.279, 16.769], [6.483, 1.116, 19.122], [1.29, 6.988, 17.421], [6.442, 6.63, 21.334], [4.691, 2.497, 21.041], [9.94, 6.632, 21.332], [6.441, 0.007, 22.809], [2.942, 0.009, 22.799], [8.836, 4.783, 13.717], [2.939, 2.819, 22.854], [8.233, 1.03, 17.194], [4.681, 10.362, 18.69], [10.03, 9.088, 18.74], [9.941, 2.818, 22.858], [8.153, 8.919, 16.915], [6.42, 9.077, 18.835], [5.913, 2.282, 12.379], [9.965, 7.101, 15.393], [2.99, 3.994, 18.621], [5.533, 4.06, 16.81], [8.263, 0.227, 15.084], [8.085, 6.408, 17.28], [4.679, 5.216, 15.216], [1.229, 1.276, 17.285], [9.895, 2.21, 17.393], [4.072, 9.158, 14.173], [3.14, 7.66, 17.718], [1.358, 7.56, 15.377], [8.501, 5.124, 11.374], [2.938, 2.411, 17.47], [8.151, 0.581, 12.61], [10.272, 1.014, 15.286]]}, "structure_after_r2SCAN": {"cell_angstrom": [10.5, 10.5, 28.0], "elements": "Si Si Si O O O O O Si O O O O O O O O O Si O Si O O O Si O O O O O Si O Si O O Si Si O Si Si Si O O O Si O O O Si O O Si O Si Si O O O O O O O O Si O O O Si Si O Si Si Hf O O Hf Hf O Hf O O O O O O Hf O Hf O Hf Hf O O Hf Hf O O O O Hf O O Hf O O O O Hf Hf Hf O Hf O O O O O Hf O O O O O Hf O Hf Hf O Hf O O O Hf O Hf O O O O O Hf O O O O Mg O O O Y O Y O Mg O Mg Mg Mg Mg O O", "tags": "10100011001001011011010010101011010110001111011001101101000110010101100012212221222112122222121212221112112111221111212111212122111122222121112111111111111111111", "positions_angstrom": [[4.219, 9.758, 12.567], [5.356, 6.507, 5.758], [5.504, 1.653, 9.115], [4.18, 5.397, 5.597], [1.628, 4.806, 5.526], [1.114, 8.47, 7.692], [4.92, 2.563, 10.347], [2.708, 3.675, 11.444], [8.049, 5.33, 5.97], [6.78, 2.412, 8.423], [9.962, 2.468, 12.866], [6.089, 2.103, 5.906], [2.906, 4.525, 7.822], [3.12, 1.143, 14.837], [0.042, 10.028, 5.894], [7.782, 3.181, 11.692], [4.339, 5.1, 10.018], [6.75, 5.894, 5.165], [3.11, 5.57, 9.034], [5.857, 0.247, 9.841], [1.043, 8.726, 6.1], [5.589, 8.07, 9.572], [2.514, 9.02, 5.541], [9.442, 9.755, 8.226], [0.442, 1.826, 9.388], [4.476, 9.098, 7.445], [2.932, 9.741, 11.574], [7.927, 3.803, 6.479], [0.432, 10.124, 12.496], [8.487, 1.21, 6.675], [10.408, 3.983, 13.27], [1.52, 0.929, 10.224], [0.017, 8.71, 8.85], [1.254, 4.02, 14.118], [3.513, 2.834, 5.885], [1.707, 0.846, 15.508], [8.882, 2.009, 11.675], [0.571, 7.324, 5.44], [4.574, 1.642, 6.258], [4.758, 7.742, 8.278], [4.312, 3.886, 11.127], [9.547, 1.685, 10.222], [7.763, 9.096, 10.566], [5.132, 4.075, 12.514], [0.358, 5.767, 5.879], [0.932, 3.334, 9.518], [0.573, 9.06, 10.332], [5.62, 6.753, 7.341], [9.351, 6.058, 8.405], [0.214, 4.621, 11.773], [8.931, 5.014, 9.504], [4.083, 9.208, 5.864], [1.807, 5.682, 9.994], [2.277, 4.748, 15.148], [9.804, 0.37, 7.098], [9.675, 7.42, 9.197], [4.896, 7.964, 5.139], [0.142, 5.61, 7.5], [4.504, 1.344, 7.862], [5.443, 8.979, 11.863], [1.429, 4.722, 16.573], [0.369, 1.413, 7.802], [4.37, 0.25, 5.44], [1.4, 4.3, 10.704], [9.456, 5.36, 5.144], [2.902, 6.17, 14.599], [3.315, 7.041, 8.445], [1.425, 10.172, 11.232], [6.191, 9.278, 10.447], [8.207, 6.273, 7.291], [3.06, 4.377, 6.198], [7.349, 2.369, 6.887], [7.186, 2.88, 17.116], [10.591, 5.669, 22.321], [7.095, 8.476, 22.376], [8.814, 10.619, 18.208], [1.845, 9.627, 21.945], [10.593, 0.419, 22.322], [8.842, 4.376, 21.95], [6.736, 1.599, 14.536], [1.843, 8.157, 20.555], [1.842, 5.633, 20.363], [3.592, 5.669, 22.317], [9.046, 3.919, 17.128], [6.988, 6.995, 14.836], [3.593, 1.793, 20.847], [10.57, 6.536, 18.584], [8.845, 9.626, 21.95], [7.09, 3.226, 22.377], [7.092, 1.79, 20.852], [1.843, 4.377, 21.945], [8.841, 2.905, 20.563], [4.881, 0.724, 12.886], [3.594, 7.043, 20.847], [8.697, 5.498, 18.243], [5.352, 10.882, 20.364], [5.209, 6.858, 16.689], [3.594, 8.479, 22.372], [5.348, 5.633, 20.365], [5.344, 4.377, 21.947], [3.606, 1.572, 18.79], [10.511, 1.538, 18.697], [10.534, 8.047, 16.884], [8.844, 8.156, 20.561], [9.015, 7.026, 12.196], [8.605, 8.99, 13.784], [8.842, 5.63, 20.367], [5.367, 5.423, 18.197], [8.902, 6.94, 14.219], [1.857, 10.749, 18.332], [5.346, 8.157, 20.559], [10.591, 1.791, 20.85], [3.713, 6.841, 18.791], [1.615, 9.796, 16.058], [5.282, 1.671, 16.764], [7.03, 4.246, 18.656], [8.842, 10.881, 20.367], [9.166, 9.051, 11.9], [7.092, 5.667, 22.324], [7.081, 6.828, 18.548], [3.577, 9.665, 18.234], [3.629, 3.902, 15.37], [1.842, 10.882, 20.363], [5.03, 0.545, 14.971], [10.596, 8.478, 22.373], [7.007, 8.032, 16.76], [5.347, 9.627, 21.948], [1.841, 2.906, 20.556], [2.07, 5.765, 18.204], [5.534, 9.553, 16.29], [7.078, 1.553, 18.716], [2.009, 7.387, 16.938], [7.094, 7.04, 20.851], [5.344, 2.907, 20.558], [10.592, 7.042, 20.849], [7.094, 0.417, 22.326], [3.594, 0.419, 22.316], [9.215, 4.902, 13.839], [3.591, 3.229, 22.371], [8.617, 1.43, 16.664], [5.321, 10.742, 18.257], [10.649, 9.488, 18.349], [10.594, 3.228, 22.374], [8.81, 9.32, 16.494], [7.028, 9.503, 18.344], [6.219, 2.298, 12.663], [10.723, 7.602, 14.893], [3.634, 4.414, 18.162], [6.048, 4.395, 16.378], [8.796, 0.538, 14.562], [8.839, 6.795, 16.644], [5.149, 5.486, 14.715], [1.875, 1.742, 16.918], [10.448, 2.556, 16.881], [3.838, 9.131, 14.018], [3.812, 8.087, 17.244], [2.19, 8.066, 14.728], [8.672, 5.149, 11.335], [3.604, 2.795, 17.069], [8.305, 0.626, 12.291], [10.765, 1.389, 15.097]]}, "run_times": ["melt and quench of 2 cells with the learned potential PET-MAD, 64 runs (161 atoms): 2,203 to 5,291 s each on 4 vCPUs (AMD EPYC, Intel Xeon).", "r²SCAN relaxation, 128 runs (161 atoms): 107 to 1,640 s each on 16 vCPUs (AMD EPYC, Intel Xeon).", "HSE06 single point, 4 runs (161 atoms): 355 to 599 s each on 16 vCPUs (AMD EPYC)."]}